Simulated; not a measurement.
{"formula": "BaAgScSe2S", "space_group": "Cmcm", "property": "refractive index and optical absorption", "method": {"name": "r²SCAN by independent particles, moved to HSE06's gap, without excitons, local fields, phonons or spin–orbit coupling", "program": "dft", "known_error": "In our tests on 54 crystals with direct gaps over 1.2 eV, it missed the refractive index measured below the gap by 3% on average, while Abbe numbers were about a quarter too high, and absorption near the edge was often only half the measured."}, "notes": ["The onsets share the error of HSE06's gap. In our tests on 80 compounds of Cu or Ag, HSE06 missed the measured gap by 0.35 eV on average, and was usually too narrow.", "The remaining notes are on the crystal's structure and ground state.", "r²SCAN puts Cu's and Ag's filled d levels too high, so such a compound's gap is typically 0.6 to 1.1 eV too narrow, and can close."], "structure": {"cell": {"a": 4.128, "b": 13.906, "c": 10.249}, "sites": [["Ag", "4c", 0, 0.47, 0.25], ["Ba", "4c", 0, 0.7429, 0.25], ["Sc", "4a", 0, 0, 0], ["Se", "8f", 0, 0.3674, 0.0411], ["S", "4c", 0, 0.0711, 0.25]], "relaxed_in": "r²SCAN", "starting_structure": "a calculated one from the Open Quantum Materials Database"}, "values": {"refractive_index_at_long_wavelengths": 2.62, "electronic_permittivity": 6.86, "refractive_index_at_589_nm": 2.9, "refractive_index_at_589_nm_by_polarisation": {"along a": 3.02, "along b": 2.79, "along c": 2.89}, "birefringence_at_long_wavelengths": 0.103, "birefringence_at_589_nm": 0.228, "abbe_number": null, "onset_of_direct_absorption_at_1_per_μm_eV": 2.21, "onset_above_band_gap_eV": 0.36, "onset_of_direct_absorption_at_10_per_μm_eV": 3.08, "direct_absorption_at_589_nm_per_μm": 0, "efficiency_of_an_ideal_solar_cell_0.5_μm_thick_by_direct_absorption_percent": 13.8}, "ground_state": {"method": "r²SCAN", "program": "dft", "energy_above_hull_meV_per_atom": 35, "magnetic_order": "none"}, "notes_on_the_results": {"notes": ["Every transition is moved up by 0.64 eV, which makes the least direct gap 2.19 eV, as in HSE06. The band gap in HSE06 is 1.85 eV, and without phonons nothing is absorbed between the two.", "The transition across r²SCAN's least direct gap, at Γ, is weak: its Kane energy 2|p|²/m is 0.35 eV, as a mean over polarisations (1.1 along a, 0.00 along b and 0.00 along c). The first transition at that point whose mean Kane energy is 1 eV or more lies 0.93 eV higher.", "Some polarisation reaches 1 per μm at 2.19 eV, and at 2.81 eV all of them do, a spread of 0.62 eV. By axis, it is first reached at 2.19 eV along a, 2.44 eV along b and 2.81 eV along c.", "Up to 9 eV, the mean ε₂, smoothed, has peaks of 8.7 at 3.7 eV and 8.6 at 5.4 eV.", "The mean index rises by 0.2390 from 656 to 486 nm, for an Abbe number of 8.0, which doesn't count, since the crystal absorbs at or near those wavelengths.", "Sunlight (AM1.5G) offers 18.2 mA/cm² above the band gap of 1.85 eV, of which a film 500 nm thick on a mirror, with no reflection at its front, absorbs 9.7 by direct transitions. With only the radiative loss of a perfect absorber with that gap, a film's efficiency would be 13.8%. With so indirect a gap a real film also absorbs with a phonon's help, as silicon does, and could be far more efficient."]}, "run_times": {"this_property": ["HSE06 single point with band energies (12 atoms, 81 k-points, bands at 5 k-points): 49 s on 16 vCPUs (AMD EPYC).", "r²SCAN single point with independent-particle optics, 2 runs (12 atoms, 81 k-points): 26 s (1 k-point for the optics, 42 empty bands) and 8.9 min (75 empty bands) on 4 vCPUs (AMD EPYC).", "Together these used 50 vCPU-minutes."]}}